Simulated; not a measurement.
{"formula": "CrB2", "space_group": "P6/mmm", "property": "sound speeds, the Debye temperature, and rough estimates of the thermal conductivity", "method": {"name": "Christoffel's equation for sound, starting from the crystal as relaxed in LDA", "program": "dft", "run_in": "LDA", "by_quantity": ["Debye temperature, longitudinal speed of sound, transverse speed of sound: LDA, from the elastic constants"], "in_general": "The elastic constants, from strained cells in the ground state's own method, give the speeds and the Debye temperature. Cahill's model gives the conductivity of a glass, and Slack's formula a rough one for the crystal, with no scattering calculated and the anharmonicity guessed from Poisson's ratio. In our test on 51 measured crystals, with r²SCAN's elastic constants, Slack's was typically off by a factor of 2.6, either way. The ground state's own program gives the stresses. Our own scripts fit the elastic constants to them, and apply the published formulas."}, "caution": "Some of these results are doubtful; see the notes after them.", "values": {"longitudinal_sound_speed_of_a_polycrystal_in_km/s": 9.64, "shear_sound_speed_of_a_polycrystal_in_km/s": 5.53, "Debye_mean_of_the_sound_speeds_in_km/s": 6.12, "highest_sound_speed_in_any_direction_in_km/s": 9.95, "lowest_sound_speed_in_any_direction_in_km/s": 4.85, "acoustic_impedance_of_a_polycrystal_in_MRayl": 54.8, "Debye_temperature_from_the_elastic_constants_in_K": 945, "least_lattice_thermal_conductivity_at_300_K_by_Cahill's_model_in_W/(m_K)": 1.87, "lattice_thermal_conductivity_at_300_K_by_Slack's_formula_in_W/(m_K)": null}, "structure": {"cell": {"a": 2.952, "c": 2.85}, "sites": [["Cr", "1a", 0, 0, 0], ["B", "2d", "1/3", "2/3", 0.5]], "relaxed_in": "LDA", "starting_structure": "a measured one from the Crystallography Open Database"}, "notes_on_the_results": {"notes": ["Sound, from the elastic constants by the DFT code's LDA: in a polycrystal 9.64 km/s lengthwise and 5.53 in shear, from a bulk modulus of 296 GPa, a shear modulus of 174 GPa and a density of 5.68 g/cm³. Its acoustic impedance is 54.8 MRayl.", "The three waves' speeds in km/s are 9.90, 5.86 and 5.72 along a; 8.39, 5.86 and 5.86 along c. Over all directions they range from 4.85 to 9.95.", "Debye temperature: 945 K, from a mean speed of 6.12 km/s, which is over the single crystal's directions and weights the slowest waves most.", "Cahill's model gives 1.87 W/(m K) at 300 K for the conductivity that its lattice would have as a glass, which is roughly the least that it could have.", "In LDA it is a metal, whose electrons carry and scatter heat, so Slack's estimate is left out.", "The constants are rough, as the moments change abruptly under strain and a strained cell's electrons converged only loosely."], "on_the_method": {"caveats": ["The constants are rough, as the moments change abruptly under strain and a strained cell's electrons converged only loosely."]}}, "run_times": {"this_calculation": ["LDA relaxation in a fixed cell for the elastic constants, 7 runs (6 atoms, 6,348 k-points, spin-polarised): from 11 s (1 step) to 94 s (4 steps) on 16 vCPUs, summing to 4.8 min.", "LDA relaxation in a fixed cell for the elastic constants, with its SCF unconverged, 3 runs (6 atoms, 6,348 k-points, spin-polarised): 25 to 49 s each on 16 vCPUs (AMD EPYC), summing to 1.7 min.", "Together these used 1.7 vCPU-hours."]}}